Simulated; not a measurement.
{"formula": "Na3CeY3Se8", "space_group": "R-3m", "property": "Bader charges", "method": {"name": "r²SCAN+rVV10, with Bader's analysis of the density", "program": "our DFT code", "known_error": "In our tests on over 100 crystals, our DFT code's and VASP's mean charges of an element differed by 0.01 e in the median, and by about 0.3 e at most, in perchlorates, where our DFT code's match a calculation with all the electrons."}, "notes": ["Sites are numbered by element in the order of the structure's list, and are given only where an element's atoms differ by 0.05 e or more.", "A Bader charge is not an oxidation state: in a salt it's usually smaller, and in an alloy it also counts how the atoms share the space.", "Our own script averages the atoms' charges, and gives any maximum of the density on a bond between two like atoms of a non-metal or metalloid to those atoms.", "The remaining notes are on the crystal's structure and ground state.", "r²SCAN leaves the 4f electron of trivalent Ce at the Fermi level, which can make an insulator a metal. A partly filled 4f shell has several states in r²SCAN, and a calculation can end in one that is up to 0.1 eV per atom above the lowest.", "The gap in r²SCAN+rVV10 is typically 20 to 30% too narrow, by our tests."], "caution": "The crystal's structure or ground state is in some doubt; see the notes after the results.", "values": {"mean_charges_e": {"Na": 0.86, "Ce": 1.84, "Y": 1.97, "Se": -1.29}, "charges_of_unlike_sites_e": {"Se1": -1.42, "Se2": -1.25}, "mean_basin_volumes_Å3": {"Na": 9.6, "Ce": 19.2, "Y": 15.1, "Se": 38.6}}, "structure": {"cell": {"a": 8.256, "c": 20.515}, "sites": [["Na", "9d", 0.5, 0, 0.5], ["Ce", "3a", 0, 0, 0], ["Y", "9e", 0.5, 0, 0], ["Se", "6c", 0, 0, 0.2554], ["Se", "18h", 0.1666, 0.8334, 0.0769]], "relaxed_in": "r²SCAN+rVV10", "starting_structure": "a calculated one from the Alexandria database"}, "ground_state": {"method": "r²SCAN+rVV10", "program": "our DFT code", "energy_above_hull_meV_per_atom": 43, "magnetic_order": "none"}, "notes_on_the_results": {"notes": ["The remaining notes are on the crystal's structure and ground state.", "Its Ce comes out tetravalent, with no moment, which is doubtful in a compound without N, O, F or Cl: in our tests Ce was trivalent in all 30 such compounds that had a gap and a measured structure, though most of their formulas ask for that. So the real crystal, if it exists, may have moments on Ce, and then a narrower gap or none, whatever the method's usual error."]}, "run_times": {"this_property": ["Our DFT code, r²SCAN+rVV10 single point with Bader charges (15 atoms, 98 k-points): 59 s on 4 vCPUs (Intel Xeon)."]}}